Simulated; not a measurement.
{"property": "adsorption energy", "adsorbate": "SiH3(NMe2)", "adsorbate_name": "(dimethylamino)silane", "adsorbate_formula": "C2H9NSi", "surface": "bare amorphous HfO₂", "series": ["Adsorption of SiH3(NMe2) on bare HfO₂, changing its form and face", "Adsorption of SiH3(NMe2) on amorphous HfO₂, changing how the surface is ended"], "definition": "The energy of the slab with one adsorbate, less those of the relaxed clean slab and the free adsorbate, so that a negative one means binding. It has no zero-point, thermal or spin–orbit term.", "method": "Plane-wave PAW DFT, with a dipole correction and Gaussian smearing of 0.01 eV, extrapolated to none. r²SCAN+rVV10 relaxed the slabs at a cutoff of 570 eV with the Γ point. rev-vdW-DF2, RPBE-D3, HSE06-D3 and ωB97M-V are self-consistent single points on those structures, at 510 eV (570 for ωB97M-V). D3 is the dftd3 library's, with zero damping for RPBE and Becke–Johnson damping for HSE06. The free adsorbate is in a box, at Γ, relaxed from a conformer that the learned potential OrbMol chose. The DFT code's cutoffs are the middle of a smooth edge, and its single points have its search for lower electronic states. The slab's runs have no spin, and that with the adsorbate was tested for a magnetic state.", "slab": "The slab was cut from a glass that the learned potential PET-MAD-S 1.6 quenched from the melt, and that r²SCAN+rVV10 relaxed to zero stress. Its lower part is held, and carries three split water molecules. That potential placed the water, and annealed the slab, and r²SCAN+rVV10 then chose among several forms. Its cell has 59 O, 28 Hf and 6 H, and one adsorbate on one side, which is 0.84 per nm².", "search": "The learned potential PET-MAD with D3 and another learned potential proposed poses from 240 starts and 48 further moves. DFT took a few steps in 10 trials, and went on to relax 3. The search was for the whole molecule, and didn't look for its reactions, whose products may lie much lower. Starts were put in contact, so a barrier may lie between the gas and a structure here.", "known_errors": "Against 25 measured energies of small molecules on bare MgO, TiO₂ and ZnO, r²SCAN+rVV10 passed our check. It missed them by 0.12 eV on average (20% of their mean), always binding too strongly, and changes between like cases by 0.08 eV (23%). The other methods' errors in the energies were 9% in rev-vdW-DF2, 17% in RPBE-D3, 24% in HSE06-D3 and 19% in ωB97M-V. None of those adsorbates had Si, so this case counts as unchecked. In 76 adsorptions of molecules on silicon and, less often, its oxide and nitride, mostly weak ones, the mean differences from our values corrected to CCSD(T) were 8% (0.05 eV) for r²SCAN+rVV10, 10% for rev-vdW-DF2, 12% for ωB97M-V, 15% for RPBE-D3 and 17% for HSE06-D3. In 70 random cases, two searches that were at least as thorough as this one differed by over 0.05 eV in five (by up to 1.2 eV, or about 50%), and in a sixth only one of them found a minimum with the molecule whole. So a lower structure is missed in a few per cent or more. In 25 cases, 1.3 to 2 times the area moved the energy by 0.02 eV on average (1%), and 0.19 at most. In 27 cases on nine crystalline faces, a slab half as thick again moved it by 0.01 eV on average (1%) and 0.08 at most, but on rutile TiO₂(110) the thickness moved it by up to 0.3 eV (12%). ", "notes": ["This is one patch of 1.2 nm² of one glass, whose sites differ from each other and from other patches'."], "adsorption_energy_eV": {"r²SCAN+rVV10": -2.15, "rev-vdW-DF2": -1.77, "RPBE-D3": -1.63, "HSE06-D3": -2.25, "ωB97M-V": -2.2}, "agreement": "The 5 functionals agree on the sign. They span 0.62 eV, or 29% of r²SCAN+rVV10's value.", "log10_of_the_desorption_rate_per_s": {"about": "Only an estimate, which takes the binding energy for the barrier. Its prefactor of 1e16 per second is assumed, and could be off by two or three powers of ten. Each 0.1 eV of error in the energy is about another, and r²SCAN+rVV10 mostly binds too strongly, so the true rate is probably higher, and may lie outside the range. A reaction may come first.", "150 °C": {"r²SCAN+rVV10": -10, "range_over_the_functionals": [-11, -3]}, "300 °C": {"r²SCAN+rVV10": -3, "range_over_the_functionals": [-4, 2]}}, "in_r²SCAN+rVV10": {"geometry": {"about": "A bond here is a distance within 0.4 Å of the sum of two covalent radii, or 0.3 Å with H.", "binding": "Its N is bonded to 1 Hf of the surface; its Si is bonded to 1 O of the surface; 1 of its H is bonded to 1 Hf of the surface.", "bonds_to_the_surface": {"adsorbate N (which had bonds to 2 C and 1 Si) to surface Hf (which had bonds to 5 O)": {"ang": [2.3], "bond_index_ICOBI": [0.51]}, "adsorbate Si (which had bonds to 3 H and 1 N) to surface O (which had bonds to 2 Hf)": {"ang": [1.66], "bond_index_ICOBI": [0.73]}, "adsorbate H (which had bonds to 1 Si) to surface Hf (which had bonds to 5 O)": {"ang": [2.01], "bond_index_ICOBI": [0.37]}}, "height_of_its_lowest_N_over_the_outermost_O_ang": 0.47, "its_most_changed_bonds_free_and_adsorbed_ang": {"Si–N": [[1.717, 1.993]], "Si–H": [[1.483, 1.749], [1.496, 1.484], [1.483, 1.482]], "C–N": [[1.45, 1.493], [1.45, 1.486]]}, "angles_free_and_adsorbed_deg": {"at its bonded N": [[112.9, 120.3, 120.3], [104.2, 106.3, 107.5]]}, "largest_move_in_the_slab_but_for_H_ang": {"O": 0.4}, "shortest_distance_to_its_periodic_images_ang": 5.91}, "parts_of_the_energy_eV": {"straining_the_slab": 1.52, "straining_the_adsorbate": 3.46, "between_its_periodic_images_without_the_slab": 0.0, "joining_the_two_in_those_shapes": -7.13}, "rVV10's_term_within_the_whole_eV": -0.46, "bader_charges_e": {"net_on_the_adsorbate's_atoms": 0.26, "at_its_closest_bonds_before_and_after": {"adsorbate N (which had bonds to 2 C and 1 Si)": [-1.54, -1.37], "adsorbate Si (which had bonds to 3 H and 1 N)": [2.9, 2.97], "surface O (which had bonds to 2 Hf)": [-1.26, -1.53], "adsorbate H (which had bonds to 1 Si)": [-0.7, -0.65]}}, "dipole_of_the_free_adsorbate_debye": 1.03, "shift_of_the_vacuum_level_on_adsorption_eV": -0.39, "other_relaxed_structures": [{"binding": "Its N is bonded to 1 Hf of the surface.", "closest_bonds": ["adsorbate N (which had bonds to 2 C and 1 Si) to surface Hf (which had bonds to 5 O), 2.33 Å"], "energy_from_the_same_zero_eV": -1.81}, {"binding": "It is split into C2H8NSi (bonded to the surface's O) and H (bonded to the surface's O). Within the adsorbate 1 Si–H bond opened.", "energy_from_the_same_zero_eV": 0.32}], "structure": {"about": "In Å, from the slab's nearest atom, with z along the outward normal.", "cell_ang": [[11.045, 0.0, 0.0], [-0.301, 10.819, 0.0], [0.0, 0.0, 32.0]], "adsorbate": ["Si 0.64 -0.92 1.22", "H 0.15 -0.85 2.61", "H 1.48 0.57 1.56", "H 1.96 -1.55 0.94", "C 0.52 -3.66 1.59", "N -0.33 -2.64 0.92", "C -1.60 -2.57 1.69", "H 1.45 -3.79 1.06", "H -0.01 -4.62 1.65", "H 0.74 -3.34 2.62", "H -2.16 -1.68 1.43", "H -2.23 -3.45 1.50", "H -1.38 -2.56 2.77"], "nearest_atoms_of_the_slab": ["O 0.00 0.00 0.00", "Hf 1.62 1.56 -0.19", "O -2.12 -1.60 -0.87", "Hf -1.01 -3.37 -1.16", "O 3.17 -4.56 -0.32", "O 3.42 0.80 0.04", "O 0.31 -4.96 -1.18", "O -2.17 -5.21 -0.78", "O 1.06 3.36 0.45", "Hf 1.99 -6.12 -0.90", "O -0.01 -2.12 -2.38", "O -4.58 -3.43 -0.99", "Hf -0.81 -0.10 -1.91", "O 1.07 0.86 -2.05", "Hf -3.90 -1.67 -1.89"]}}, "orbital_levels_from_the_vacuum_eV": {"about": "A thin slab's edges differ from a thick crystal's, and may be those of either face. An empty level within 1.2 eV of the vacuum is left out.", "r²SCAN+rVV10": {"clean_slab_over_the_whole_zone": {"highest_filled": -7.07, "lowest_empty": -2.8}, "free_adsorbate": {"highest_filled": -5.36}, "with_the_adsorbate_on_the_mesh": {"highest_filled": -6.45, "lowest_empty": -2.3, "shares_of_those_on_the_adsorbate": [0.72, 0.01]}}, "HSE06": {"clean_slab_over_the_whole_zone": {"highest_filled": -7.76, "lowest_empty": -2.43}, "free_adsorbate": {"highest_filled": -6.06}, "with_the_adsorbate_on_the_mesh": {"highest_filled": -6.97, "lowest_empty": -1.9, "shares_of_those_on_the_adsorbate": [0.75, 0.01]}}}, "runs_below": "They are those on the slab with its adsorbate, and any that ran out of memory. The references' had like inputs, and are left out with their warnings. The first steps were stopped after six on purpose, which the DFT code can call a failure.", "run_times": ["relaxations with a learned potential, and not DFT (106 atoms): 14 s on one shared H100.", "search for poses with the learned potential PET-MAD-S 1.6.0 and D3 (106 atoms): 955 s on 16 vCPUs (Intel Xeon).", "r²SCAN+rVV10 first steps from several poses in the DFT code, 3 runs (106 atoms): 356 to 413 s each on 8 vCPUs (AMD EPYC, Intel Xeon).", "r²SCAN+rVV10 relaxation, 2 runs (106 atoms): 160 to 935 s each on 8 vCPUs (Intel Xeon).", "r²SCAN+rVV10 single point (106 atoms): 611 s on 8 vCPUs (Intel Xeon).", "run in the DFT code that needed more memory, 3 runs: 276 to 766 s each on 8 vCPUs (AMD EPYC, Intel Xeon).", "r²SCAN+rVV10 single point, 2 runs (106 atoms): 405 to 522 s each on 16 vCPUs (Intel Xeon).", "rev-vdW-DF2 and RPBE single points (106 atoms): 123 s on 8 vCPUs (Intel Xeon).", "HSE06 single point (106 atoms): 1,051 s on 8 vCPUs (Intel Xeon).", "ωB97M-V single point (106 atoms): 1,296 s on 16 vCPUs (AMD EPYC)."]}